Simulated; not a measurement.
{"formula": "Ti6BeSb2", "space_group": "P-62m", "property": "plasma frequency and Fermi velocity", "method": {"name": "r²SCAN", "program": "The DFT code and BoltzTraP2 26.3.1", "known_error": "In our tests on 28 metals, its plasma frequencies missed the measured ones by 13% in the median and were mostly too high, most of all in the magnets Fe and FeSn, at 1.7 and 2.6 times the measured."}, "notes": ["BoltzTraP2 interpolated the bands from 140 irreducible k-points. The sums over the Fermi surface are at 300 K, without spin–orbit coupling. The plasma frequency is Drude's, unscreened. All electrons are taken to have one mean free path λ, which isn't calculated. Correlations that make electrons heavier are left out."], "values": {"plasma_frequency_eV": 2.27, "rms_fermi_velocity_1e5_m_per_s": 2.4, "resistivity_times_mean_free_path_1e-16_ohm_m2": 23.5, "lowest_plasma_frequency_eV": 1.41, "highest_plasma_frequency_eV": 3.38, "resistivity_times_mean_free_path_along_best_axis_1e-16_ohm_m2": 10.3, "resistivity_times_mean_free_path_along_worst_axis_1e-16_ohm_m2": 66.4}, "structure": {"cell": {"a": 7.092, "c": 3.569}, "sites": [["Ti", "3f", 0.3863, 0, 0], ["Ti", "3g", 0.771, 0, 0.5], ["Be", "1a", 0, 0, 0], ["Sb", "2d", "1/3", "2/3", 0.5]], "relaxed_in": "r²SCAN", "starting_structure": "a calculated one from the Open Quantum Materials Database"}, "ground_state": {"method": "r²SCAN", "program": "dft", "energy_above_hull_meV_per_atom": 0, "magnetic_order": "none"}, "notes_on_the_results": {"notes": ["The plasma frequency is 1.41 eV in the ab plane and 3.38 along c, with a root mean square of 2.27. On their own k-mesh, these sums have 0.59 states per eV and atom at the Fermi level.", "The resistivity times λ is 66.4 × 10⁻¹⁶ Ω m² in the ab plane and 10.3 along c, with a harmonic mean of 23.5."]}, "run_times": {"this_property": ["r²SCAN single point with band energies (9 atoms, 396 k-points, bands at 56 k-points): 24 s on 4 vCPUs (Intel Xeon).", "r²SCAN single point with band energies, 2 runs (9 atoms, 396 k-points): 10 s (bands at 140 k-points) and 51 s (bands at 320 k-points) on 16 vCPUs (Intel Xeon).", "BoltzTraP2, band interpolation and Boltzmann transport, 2 runs (9 atoms, 7 bands): 4 s (56 irreducible k-points) and 4 s (140 irreducible k-points) on 4 vCPUs (AMD EPYC).", "Together these used 18 vCPU-minutes."]}}